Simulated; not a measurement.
{"formula": "Mg3B7O13Br", "space_group": "F-43c", "property": "relaxed structure and formation energy", "method": {"name": "r²SCAN", "program": "dft", "known_error": "On oxides and halides in our tests, it missed measured formation enthalpies by 0.07 eV per atom and volumes by 1% on average. Its competing phases and elements may have used any of our builds. Put on one zero, their energies agreed within 0.13 meV per atom in nine of ten, but about one magnetic run in fifty ended in another state."}, "notes": ["A learned potential took the relaxation's first steps, and DFT finished it. No distortion of lower symmetry was looked for, except any that an order of spins or orbitals brings, so the crystal may be unstable against one.", "The hull is built from a list of measured and predicted phases of these elements, in the same method. Most of those were relaxed by a learned potential and then loosely by DFT, which in a few left the potential's cell as it was.", "A label such as B1 counts that element's sites, in the structure's order.", "Our list of phases has no other structure of this formula, so none was compared.", "The relaxed crystal is itself among the listed phases, one from the Materials Project.", "The gap in r²SCAN is typically 20 to 30% too narrow, by our tests."], "structure": {"cell": {"a": 12.076}, "sites": [["Mg", "24c", 0, 0.25, 0.25], ["B", "24d", 0.25, 0, 0], ["B", "32e", 0.0803, 0.0803, 0.0803], ["O", "8a", 0, 0, 0], ["O", "96h", 0.0199, 0.0978, 0.1806], ["Br", "8b", 0.25, 0.25, 0.25]], "relaxed_in": "r²SCAN", "before_relaxation": {"source": "a calculated one from the Materials Project", "space_group": "F-43c", "cell": {"a": 12.193}, "sites": [["Mg", "24c", 0, 0.25, 0.25], ["B", "24d", 0.25, 0, 0], ["B", "32e", 0.0804, 0.0804, 0.0804], ["O", "8a", 0, 0, 0], ["O", "96h", 0.0205, 0.0975, 0.1809], ["Br", "8b", 0.25, 0.25, 0.25]]}}, "values": {"formation_energy_eV_per_atom": -2.693, "energy_above_hull_meV_per_atom": 0, "cohesive_energy_eV_per_atom": 6.31, "band_gap_eV": 6.96, "gap_is_direct": false, "least_direct_gap_eV": 6.98, "density_g_per_cm3": 3.29, "volume_Å3_per_atom": 9.17, "magnetic_order": "none", "dimensions_of_bonding": 3, "is_polar": false, "nearest_neighbours_Å": {"B–O": 1.43, "Mg–O": 2.03, "Mg–Br": 3.02}, "neighbours": {"Mg": "4 O at 2.03 Å and 2 Br at 3.02 Å [MgO₄Br₂ octahedron, angles 83 to 97°]", "B1": "4 O at 1.47 Å", "B2": "4 O (3 at 1.43 and 1 at 1.68 Å)", "O1": "4 B at 1.68 Å", "O2": "2 B at 1.43 and 1.47 Å (117° apart) and 1 Mg at 2.03 Å", "Br": "6 Mg at 3.02 Å"}, "shortest_distances_of_other_pairs_Å": {"Mg–B": 3.02}, "lowest_mixture_of_other_formulas": [{"formula": "MgB4O7", "space_group": "Pbca", "share_of_atoms": 0.75, "formation_energy_eV_per_atom": -2.694, "structure_is_from": "the Materials Project"}, {"formula": "Mg2B2O5", "space_group": "P2_1/c", "share_of_atoms": 0.188, "formation_energy_eV_per_atom": -2.85, "structure_is_from": "the Materials Project"}, {"formula": "MgBr2", "space_group": "P-3m1", "share_of_atoms": 0.062, "formation_energy_eV_per_atom": -1.716, "structure_is_from": "the Materials Project"}], "energy_above_that_mixture_meV_per_atom": -31}, "notes_on_the_results": {"notes": ["Through its 4 O and 2 Br, Mg shares corners with 10 Mg (Mg–Br–Mg 90 to 180°) and 8 B. Through its 4 O, B1 shares corners with 4 Mg and 4 B (B–O–B 117°). Through its 4 O, B2 shares corners with 3 Mg and 6 B (B–O–B 109 to 117°).", "The formation energy is relative to hcp Mg, α-rhombohedral B, O₂ molecules and solid Br₂.", "No moments survive from a start with parallel spins.", "The band gap is indirect, from a point near k = (0.2, 0.2, 0.07) to Γ. At their nearest, the two edges' k-points lie 0.15 Å⁻¹ apart. The least direct gap lies at Γ. Here k is in the reciprocal axes of the conventional cell."]}, "run_times": {"relaxation_and_ground_state": ["The learned potential PET-MAD, first guess at the structure, which DFT may not use (48 atoms): 13 s on 4 vCPUs (AMD EPYC).", "r²SCAN single point (48 atoms, 3×3×3 k-mesh, spin-polarised): 32 s on 4 vCPUs (Intel Xeon).", "r²SCAN single point (48 atoms, 5×5×5 k-mesh): 7 s on 16 vCPUs (AMD EPYC).", "r²SCAN relaxation (48 atoms, 3×3×3 k-mesh, 5 steps): 11 s on 16 vCPUs (Intel Xeon).", "r²SCAN single point with band energies, 2 runs (48 atoms, 3×3×3 k-mesh): 6 s (bands at 9 k-points) and 9 s (bands at 22 k-points) on 16 vCPUs (AMD EPYC).", "Together these used 12 vCPU-minutes."]}}